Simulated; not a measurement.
{"formula": "Sc4GeS2", "space_group": "Cmcm", "property": "electric field gradients and quadrupole couplings", "method": {"name": "r²SCAN", "program": "dft", "known_error": "In our tests on 74 crystals, 83 quadrupole couplings of various elements lay typically 10% from the measured ones, and within 25% four times in five, though small ones can be far off."}, "notes": ["The gradients are for atoms at rest. Vzz is the tensor's principal value of largest size. A coupling is the size of eQVzz/h, for the isotope's tabulated quadrupole moment Q (Stone, IAEA, INDC(NDS)-0833, 2021). A site's number counts its element's sites in the structure's order."], "caution": "Some of these results are doubtful; see the notes after them.", "values": {"sites": {"Sc1": {"Vzz_1e21_V_per_m2": 1.95, "asymmetry": 0.16, "Vzz_axis": "at 84° to its shortest bond (to S)", "isotope": "45Sc", "quadrupole_coupling_size_MHz": 10.4, "highest_NQR_line_MHz": 2.22}, "Sc2": {"Vzz_1e21_V_per_m2": -0.89, "asymmetry": 0.11, "Vzz_axis": "along a", "isotope": "45Sc", "quadrupole_coupling_size_MHz": 4.73, "highest_NQR_line_MHz": 1.01}, "Sc3": {"Vzz_1e21_V_per_m2": -1.61, "asymmetry": 0.04, "Vzz_axis": "at 33° to its shortest bond (to S)", "isotope": "45Sc", "quadrupole_coupling_size_MHz": 8.58, "highest_NQR_line_MHz": 1.84}, "Ge": {"Vzz_1e21_V_per_m2": 7.09, "asymmetry": 0.96, "isotope": "73Ge", "quadrupole_coupling_size_MHz": 33.6, "highest_NQR_line_MHz": 5.16}, "S": {"Vzz_1e21_V_per_m2": -1.33, "asymmetry": 0.75, "isotope": "33S", "quadrupole_coupling_size_MHz": 2.22, "highest_NQR_line_MHz": 1.21}}}, "structure": {"cell": {"a": 3.733, "b": 11.962, "c": 12.177}, "sites": [["Sc", "4a", 0, 0, 0], ["Sc", "4c", 0, 0.4458, 0.25], ["Sc", "8f", 0, 0.2715, 0.6231], ["Ge", "4c", 0, 0.1085, 0.25], ["S", "8f", 0, 0.3647, 0.0605]], "relaxed_in": "r²SCAN", "starting_structure": "a calculated one from the Alexandria database"}, "ground_state": {"method": "r²SCAN", "program": "dft", "energy_above_hull_meV_per_atom": 27, "magnetic_order": "none"}, "notes_on_the_results": {"notes": ["At Ge and S, a coarser mesh of k-points may change the gradient by up to a quarter, or by 0.04 × 10²¹ V/m² where it is small.", "Where the asymmetry is near 1, Vzz's sign and axis say little."]}, "run_times": {"this_property": ["r²SCAN single point with electric field gradients, 2 runs (14 atoms): 10 s (324 k-points) and 18 s (768 k-points) on 16 vCPUs (AMD EPYC)."]}}